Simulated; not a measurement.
{"property": "adsorption energy", "adsorbate": "WF6", "adsorbate_name": "tungsten hexafluoride", "adsorbate_formula": "F6W", "surface": "bare β-Ga₂O₃(010)", "series": ["Adsorption of compounds of W on bare β-Ga₂O₃(010), changing the ligands", "Adsorption of the compounds MF6 on bare β-Ga₂O₃(010), changing the central atom M", "Adsorption of WF6 on bare oxides, changing the oxide", "Adsorption of WF6 on β-Ga₂O₃(010), changing how the surface is ended"], "definition": "The energy of the slab with one adsorbate, less those of the relaxed clean slab and the free adsorbate, so that a negative one means binding. It has no zero-point, thermal or spin–orbit term.", "method": "Plane-wave PAW DFT, with a dipole correction and Gaussian smearing of 0.01 eV, extrapolated to none. r²SCAN+rVV10 relaxed the slabs at a cutoff of 570 eV with the Γ point. rev-vdW-DF2, RPBE-D3, HSE06-D3 and ωB97M-V are self-consistent single points on those structures, at 510 eV (570 for ωB97M-V). D3 is the dftd3 library's, with zero damping for RPBE and Becke–Johnson damping for HSE06. The free adsorbate is in a box, at Γ. The DFT code's cutoffs are the middle of a smooth edge, and its single points have its search for lower electronic states. The slab's runs have no spin, and that with the adsorbate was tested for a magnetic state.", "slab": "The slab was cut from the bulk crystal, with 6 planes, of which the lowest 2 are held. Its back is bare and relaxed. Its cell has 48 Ga and 72 O, and one adsorbate on one side, which is 0.73 per nm².", "search": "The learned potential PET-MAD with D3 and another learned potential proposed poses from 240 starts and 48 further moves. DFT took a few steps in 13 trials, and went on to relax 5. The search was for the whole molecule, and didn't look for its reactions, whose products may lie much lower. Starts were put in contact, so a barrier may lie between the gas and a structure here.", "known_errors": "Against 25 measured energies of small molecules on bare MgO, TiO₂ and ZnO, r²SCAN+rVV10 passed our check. It missed them by 0.12 eV on average (20% of their mean), always binding too strongly, and changes between like cases by 0.08 eV (23%). The other methods' errors in the energies were 9% in rev-vdW-DF2, 17% in RPBE-D3, 24% in HSE06-D3 and 19% in ωB97M-V. None of those adsorbates had F or W, so this case counts as unchecked. In 76 adsorptions of molecules on silicon and, less often, its oxide and nitride, mostly weak ones, the mean differences from our values corrected to CCSD(T) were 8% (0.05 eV) for r²SCAN+rVV10, 10% for rev-vdW-DF2, 12% for ωB97M-V, 15% for RPBE-D3 and 17% for HSE06-D3. In 70 random cases, two searches that were at least as thorough as this one differed by over 0.05 eV in five (by up to 1.2 eV, or about 50%), and in a sixth only one of them found a minimum with the molecule whole. So a lower structure is missed in a few per cent or more. In 25 cases, 1.3 to 2 times the area moved the energy by 0.02 eV on average (1%), and 0.19 at most. In 27 cases on nine crystalline faces, a slab half as thick again moved it by 0.01 eV on average (1%) and 0.08 at most, but on rutile TiO₂(110) the thickness moved it by up to 0.3 eV (12%).", "notes": ["The energies here count from a higher, metastable form."], "adsorption_energy_eV": {"r²SCAN+rVV10": -2.76, "rev-vdW-DF2": -1.97, "RPBE-D3": -1.5, "HSE06-D3": -2.6, "ωB97M-V": -2.74}, "agreement": "The 5 functionals agree on the sign. They span 1.26 eV, or 46% of r²SCAN+rVV10's value.", "lower_product_from_another_start": {"about": "So in r²SCAN+rVV10 the whole adsorbate is at best metastable. The barrier to this wasn't calculated and may be high, and other products may lie lower.", "binding": "It is split into F5W (bonded to the surface's Ga and O) and F (bonded to the surface's Ga). Within the adsorbate 1 W–F bond opened. Within the slab 2 Ga–O bonds opened and 2 Ga–O bonds formed.", "energy_from_the_same_zero_eV": {"r²SCAN+rVV10": -3.55, "rev-vdW-DF2": -2.81, "RPBE-D3": -2.46, "HSE06-D3": -3.52, "ωB97M-V": -3.57}}, "in_r²SCAN+rVV10": {"geometry": {"about": "A bond here is a distance within 0.4 Å of the sum of two covalent radii, or 0.3 Å with H.", "binding": "Its W is bonded to 1 O of the surface; 3 of its F are each bonded to 1 Ga of the surface. Within the slab 2 Ga–O bonds opened and 2 Ga–O bonds formed.", "bonds_to_the_surface": {"adsorbate W (which had bonds to 6 F) to surface O (which had bonds to 3 Ga)": {"ang": [1.77], "bond_index_ICOBI": [1.42]}, "adsorbate F (which had bonds to 1 W) to surface Ga (which had bonds to 4 O)": {"ang": [1.85], "bond_index_ICOBI": [0.47]}, "adsorbate F (which had bonds to 1 W) to surface Ga (which had bonds to 3 O)": {"ang": [1.87, 1.89], "bond_index_ICOBI": [0.42, 0.42]}}, "height_of_its_lowest_F_over_the_outermost_O_ang": 1.38, "its_most_changed_bonds_free_and_adsorbed_ang": {"W–F": [[1.838, 2.132], [1.838, 2.078], [1.838, 2.074], [1.838, 1.873]]}, "largest_move_in_the_slab_but_for_H_ang": {"Ga": 1.51}, "shortest_distance_to_its_periodic_images_ang": 8.35}, "parts_of_the_energy_eV": {"straining_the_slab": 4.53, "straining_the_adsorbate": 4.57, "joining_the_two_in_those_shapes": -11.86}, "rVV10's_term_within_the_whole_eV": -0.45, "bader_charges_e": {"net_on_the_adsorbate's_atoms": -0.5, "at_its_closest_bonds_before_and_after": {"adsorbate W (which had bonds to 6 F)": [3.51, 3.36], "surface O (which had bonds to 3 Ga)": [-1.25, -1.03], "surface Ga (which had bonds to 4 O)": [1.92, 1.99], "adsorbate F (which had bonds to 1 W)": [-0.58, -0.7]}}, "dipole_of_the_free_adsorbate_debye": 0.0, "shift_of_the_vacuum_level_on_adsorption_eV": 0.66, "other_relaxed_structures": [{"binding": "Its W is bonded to 2 O of the surface; 2 of its F are each bonded to 1 Ga of the surface. Within the slab 2 Ga–O bonds formed.", "closest_bonds": ["adsorbate W (which had bonds to 6 F) to surface O (which had bonds to 2 Ga), 1.95 Å", "adsorbate W (which had bonds to 6 F) to surface O (which had bonds to 2 Ga), 2.01 Å"], "energy_from_the_same_zero_eV": -2.74}], "structure": {"about": "In Å, from the slab's nearest atom, with z along the outward normal.", "cell_ang": [[11.595, 0.0, 0.0], [-2.913, 11.854, 0.0], [0.0, 0.0, 29.0]], "adsorbate": ["W -0.06 -0.12 1.76", "F -1.66 0.47 2.41", "F 1.49 0.61 2.38", "F -0.03 -1.14 3.33", "F -0.15 1.98 1.41", "F 1.27 -1.66 1.38", "F -1.20 -1.80 1.31"], "nearest_atoms_of_the_slab": ["O 0.00 0.00 0.00", "Ga 0.09 2.63 -0.30", "Ga 2.38 -1.61 -0.13", "Ga -1.31 -3.01 -0.14", "O -2.62 0.22 -0.14", "O 2.80 -3.46 -0.13", "O 0.08 4.38 -0.04", "O 3.20 -0.07 -0.12", "O -1.31 -1.89 -1.63", "O -2.84 -3.87 -0.06", "O 0.16 -4.11 -0.16", "O 1.37 -1.88 -1.67", "O -1.24 2.07 -1.57", "O 1.36 2.17 -1.60", "Ga -1.47 0.03 -1.58", "Ga 1.50 -3.76 -1.66", "Ga -4.22 -0.39 -0.39", "O -2.81 4.19 -0.06"]}}, "orbital_levels_from_the_vacuum_eV": {"about": "A thin slab's edges differ from a thick crystal's, and may be those of either face. An empty level within 1.2 eV of the vacuum is left out.", "r²SCAN+rVV10": {"clean_slab_over_the_whole_zone": {"highest_filled": -6.41, "lowest_empty": -4.49}, "free_adsorbate": {"highest_filled": -11.17, "lowest_empty": -5.23}, "with_the_adsorbate_on_the_mesh": {"highest_filled": -7.04, "lowest_empty": -5.06, "shares_of_those_on_the_adsorbate": [0.0, 0.07]}}, "HSE06": {"clean_slab_over_the_whole_zone": {"highest_filled": -7.19, "lowest_empty": -4.08}, "free_adsorbate": {"highest_filled": -12.37, "lowest_empty": -4.98}, "with_the_adsorbate_on_the_mesh": {"highest_filled": -7.87, "lowest_empty": -4.72, "shares_of_those_on_the_adsorbate": [0.0, 0.07]}}}, "runs_below": "They are those on the slab with its adsorbate, and any that ran out of memory. The references' had like inputs, and are left out with their warnings. The first steps were stopped after six on purpose, which the DFT code can call a failure.", "run_times": ["relaxations with a learned potential, and not DFT (127 atoms): 71 s on one shared H100.", "search for poses with the learned potential PET-MAD-S 1.6.0 and D3 (127 atoms): 1,009 s on 16 vCPUs (Intel Xeon).", "r²SCAN+rVV10 first steps from several poses in the DFT code, 4 runs (127 atoms): 187 to 526 s each on 8 vCPUs (AMD EPYC).", "r²SCAN+rVV10 relaxation, 2 runs (127 atoms): 71 to 173 s each on 8 vCPUs (AMD EPYC).", "r²SCAN+rVV10 single point, 3 runs (127 atoms): 155 to 655 s each on 8 vCPUs (AMD EPYC, Intel Xeon).", "rev-vdW-DF2 and RPBE single points, 2 runs (127 atoms): 61 to 76 s each on 8 vCPUs (AMD EPYC).", "HSE06 single point, 2 runs (127 atoms): 13 to 14 s each on one H200.", "ωB97M-V single point, 2 runs (127 atoms): 22 to 23 s each on one H200."]}